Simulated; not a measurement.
{"formula": "MgRhCuIn", "space_group": "Pmmm", "property": "Bader charges", "method": {"name": "r²SCAN, with Bader's analysis of the density", "program": "our DFT code", "known_error": "In our tests on over 100 crystals, our DFT code's and VASP's mean charges of an element differed by 0.01 e in the median, and by about 0.3 e at most, in perchlorates, where our DFT code's match a calculation with all the electrons."}, "notes": ["A Bader charge is not an oxidation state: in a salt it's usually smaller, and in an alloy it also counts how the atoms share the space.", "Our own script averages the atoms' charges, and gives any maximum of the density on a bond between two like atoms of a non-metal or metalloid to those atoms.", "Electrons between the atoms, as in an electride, count as an atom's unless the density has a maximum there."], "values": {"mean_charges_e": {"Mg": 1.59, "Rh": -1.27, "Cu": -0.56, "In": 0.24}, "mean_basin_volumes_Å3": {"Mg": 5.5, "Rh": 22.5, "Cu": 17.0, "In": 17.7}}, "structure": {"cell": {"a": 3.288, "b": 4.338, "c": 4.391}, "sites": [["Mg", "1a", 0, 0, 0], ["Rh", "1f", 0.5, 0.5, 0], ["Cu", "1d", 0.5, 0, 0.5], ["In", "1g", 0, 0.5, 0.5]], "relaxed_in": "r²SCAN", "starting_structure": "a calculated one from the Alexandria database"}, "ground_state": {"method": "r²SCAN", "program": "our DFT code", "energy_above_hull_meV_per_atom": 60, "magnetic_order": "none"}, "run_times": {"this_property": ["Our DFT code, r²SCAN single point with Bader charges (4 atoms, 3,300 k-points): 41 s on 4 vCPUs (Intel Xeon)."]}}